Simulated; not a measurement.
{"formula": "LaPt2In2", "space_group": "P2_1/m", "property": "electric field gradients and quadrupole couplings", "method": {"name": "r²SCAN", "program": "dft", "known_error": "These runs use's own PAW data, which differ from the ground state's."}, "notes": ["The gradients are for atoms at rest. Vzz is the tensor's principal value of largest size. A coupling is the size of eQVzz/h, for the isotope's tabulated quadrupole moment Q (Stone, IAEA, INDC(NDS)-0833, 2021). A site's number counts its element's sites in the structure's order.", "Spin–orbit coupling is left out, which can move the gradients at and beside Pt and In. In our tests it moved some heavy elements' by next to nothing, and Bi's in Bi₂Se₃ by over half."], "structure": {"cell": {"a": 10.369, "b": 4.521, "c": 10.361, "beta": 117.34}, "sites": [["La", "2e", 0.045, 0.25, 0.2912], ["La", "2e", 0.4029, 0.25, 0.209], ["Pt", "2e", 0.0749, 0.25, 0.6], ["Pt", "2e", 0.158, 0.25, 0.9233], ["Pt", "2e", 0.3744, 0.25, 0.7976], ["Pt", "2e", 0.7022, 0.25, 0.6294], ["In", "2e", 0.4044, 0.25, 0.5401], ["In", "2e", 0.6464, 0.25, 0.0557], ["In", "2e", 0.774, 0.25, 0.4005], ["In", "2e", 0.8809, 0.25, 0.923]], "relaxed_in": "r²SCAN", "starting_structure": "a guess, made by putting other elements into another crystal's structure, and relaxing or resizing it with learned potentials"}, "values": {"sites": {"La1": {"Vzz_1e21_V_per_m2": -5.62, "asymmetry": 0.51, "isotope": "139La", "quadrupole_coupling_size_MHz": 28.0, "highest_NQR_line_MHz": 5.84}, "La2": {"Vzz_1e21_V_per_m2": 8.2, "asymmetry": 0.51, "isotope": "139La", "quadrupole_coupling_size_MHz": 40.8, "highest_NQR_line_MHz": 8.51}, "Pt1": {"Vzz_1e21_V_per_m2": 26.4, "asymmetry": 0.28, "Vzz_axis": "at 63° to its shortest bond (to In)"}, "Pt2": {"Vzz_1e21_V_per_m2": 29.3, "asymmetry": 0.1, "Vzz_axis": "towards a neighbouring La"}, "Pt3": {"Vzz_1e21_V_per_m2": -8.24, "asymmetry": 0.06, "Vzz_axis": "at 80° to its shortest bond (to In)"}, "Pt4": {"Vzz_1e21_V_per_m2": 16.8, "asymmetry": 0.54, "Vzz_axis": "along a"}, "In1": {"Vzz_1e21_V_per_m2": 9.26, "asymmetry": 0.7, "isotope": "115In", "quadrupole_coupling_size_MHz": 173, "highest_NQR_line_MHz": 27.6}, "In2": {"Vzz_1e21_V_per_m2": 6.23, "asymmetry": 0.72, "isotope": "115In", "quadrupole_coupling_size_MHz": 116, "highest_NQR_line_MHz": 18.5}, "In3": {"Vzz_1e21_V_per_m2": -2.29, "asymmetry": 0.71, "isotope": "115In", "quadrupole_coupling_size_MHz": 42.8, "highest_NQR_line_MHz": 6.83}, "In4": {"Vzz_1e21_V_per_m2": -7.95, "asymmetry": 0.42, "isotope": "115In", "quadrupole_coupling_size_MHz": 148, "highest_NQR_line_MHz": 24.4}}}, "ground_state": {"method": "r²SCAN", "program": "dft", "energy_above_hull_meV_per_atom": 0, "magnetic_order": "none"}, "notes_on_the_results": {"notes": ["By Löwdin's projections in the DFT code, Pt1's d orbitals hold 9.08 electrons, and dxy + dx²−y² − (dxz + dyz)/2 − dz² is −0.04, with z along the axis of Vzz; Pt2's d orbitals hold 9.05 electrons, and dxy + dx²−y² − (dxz + dyz)/2 − dz² is 0.00, with z along the axis of Vzz; Pt4's d orbitals hold 9.06 electrons, and dxy + dx²−y² − (dxz + dyz)/2 − dz² is −0.02, with z along the axis of Vzz. These counts move charge from anions to cations, so they compare only between sites with like neighbours, and to about 0.03 electron. A positive imbalance makes Vzz more positive, but uneven p orbitals, which aren't counted, often outweigh it.", "The gradient at Pt1, Pt2, Pt3 and Pt4 is what is left of large parts that cancel.", "At La1, La2, In1, In2, In3 and In4, a coarser mesh of k-points may change the gradient by up to a quarter, or by 0.04 × 10²¹ V/m² where it is small.", "We haven't compared a gradient at Pt1, Pt2, Pt3 and Pt4 with measurement, so the known error doesn't cover it."]}, "run_times": {"this_property": ["r²SCAN single point with electric field gradients (20 atoms, 420 k-points): 98 s on 16 vCPUs (Intel Xeon).", "r²SCAN single point with electric field gradients on a coarser k-mesh as a check (20 atoms, 210 k-points): 3.4 min on 4 vCPUs (Intel Xeon).", "r²SCAN single point (20 atoms, 210 k-points): 88 s on 16 vCPUs (Intel Xeon).", "Together these used 63 vCPU-minutes."]}}